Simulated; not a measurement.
{"formula": "PtAu2Bi4", "space_group": "Cmmm", "property": "electric field gradients and quadrupole couplings", "method": {"name": "r²SCAN+rVV10", "program": "dft", "known_error": "These runs use's own PAW data, which differ from the ground state's."}, "notes": ["Spin–orbit coupling is left out, which can move the gradients at and beside Pt, Au and Bi. In our tests it moved some heavy elements' by next to nothing, and Bi's in Bi₂Se₃ by over half.", "We haven't compared a gradient at Pt with measurement, so the known error doesn't cover it."], "caution": "Some of these results are doubtful; see the notes after them.", "structure": {"cell": {"a": 4.794, "b": 15.796, "c": 4.995}, "sites": [["Pt", "2a", 0, 0, 0], ["Au", "4j", 0, 0.2932, 0.5], ["Bi", "4i", 0, 0.394, 0], ["Bi", "4j", 0, 0.1053, 0.5]], "relaxed_in": "r²SCAN+rVV10", "starting_structure": "a calculated one from the Alexandria database"}, "values": {"sites": {"Pt": {"Vzz_1e21_V_per_m2": 6.07, "asymmetry": 0.72}, "Au": {"Vzz_1e21_V_per_m2": 16.2, "asymmetry": 0.88, "isotope": "197Au", "quadrupole_coupling_size_MHz": 214, "highest_NQR_line_MHz": 120}, "Bi1": {"Vzz_1e21_V_per_m2": -11.7, "asymmetry": 0.44, "Vzz_axis": "along a", "isotope": "209Bi", "quadrupole_coupling_size_MHz": 120, "highest_NQR_line_MHz": 19.6}, "Bi2": {"Vzz_1e21_V_per_m2": -12.4, "asymmetry": 0.35, "Vzz_axis": "along b (towards a neighbouring Au)", "isotope": "209Bi", "quadrupole_coupling_size_MHz": 127, "highest_NQR_line_MHz": 20.9}}}, "ground_state": {"method": "r²SCAN+rVV10", "program": "dft", "energy_above_hull_meV_per_atom": 115, "magnetic_order": "none"}, "notes_on_the_results": {"notes": ["The gradients are for atoms at rest. Vzz is the tensor's principal value of largest size. A coupling is the size of eQVzz/h, for the isotope's tabulated quadrupole moment Q (Stone, IAEA, INDC(NDS)-0833, 2021, and for Bi arXiv:2503.19488). A site's number counts its element's sites in the structure's order.", "By Löwdin's projections in the DFT code, Bi1's p orbital along the axis of Vzz holds 1.06 electrons, and the two across it 1.05 each on average; Bi2's p orbital along the axis of Vzz holds 1.12 electrons, and the two across it 1.02 each on average. These counts move charge from anions to cations, so they compare only between sites with like neighbours, and to about 0.03 electron. In our tests an imbalance of under 0.2 electron followed the gradient poorly.", "The gradient at Pt is what is left of large parts that cancel.", "The gradient at Au is less sure than the known error says. Those of linear gold(I) were 11 to 38% too small, and those of square-planar gold(III) up to 1.9 mm/s off, most of all where the measured one is near zero.", "At Pt and Au, a coarser mesh of k-points may change the gradient by up to a quarter, or by 0.04 × 10²¹ V/m² where it is small.", "Where the asymmetry is near 1, Vzz's sign and axis say little."]}, "run_times": {"this_property": ["r²SCAN+rVV10 single point with electric field gradients (7 atoms, 2,160 k-points): 88 s on 4 vCPUs (Intel Xeon).", "r²SCAN+rVV10 single point with electric field gradients on a coarser k-mesh as a check (7 atoms, 972 k-points): 71 s on 4 vCPUs (Intel Xeon).", "r²SCAN+rVV10 single point (7 atoms, 480 k-points): 24 s on 4 vCPUs (AMD EPYC).", "Together these used 12 vCPU-minutes."]}}